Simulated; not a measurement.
{"formula": "AgB3O5", "space_group": "Pna2_1", "property": "phonon spectrum", "method": {"name": "harmonic phonons by finite displacements in r²SCAN", "program": "The DFT code for the forces and phonopy 4.13 for the interpolation, with our own scripts for the force constants and sums", "known_error": "In our tests of r²SCAN on insulators without moments, the highest optical frequency at Γ, without any longitudinal shift, was typically 1.3% from the measured one (91 crystals) and the entropy at 298 K 1.2% (62), with nine in ten within about 6 and 4%, but one soft polar mode was 30% too low."}, "notes": ["The force constants are from frozen waves at 8 distinct wavevectors, on a superlattice that is at least 7 Å across.", "The LO–TO splitting is from Born charges and ε∞ found by perturbation theory with r²SCAN.", "On a superlattice under 10 Å across the displacements may be off by 5% or more, since it has few of the long waves on which they rest.", "The sums over the modes are given whether or not the crystal survives to each temperature, and leave out anharmonicity and thermal expansion.", "An instability between the calculated wavevectors could be missed, as could a weak one to a uniform strain.", "The Debye temperature is that of a Debye spectrum with the same mean frequency, and can lie far from the usual one, which rests on the sound waves.", "The dispersion's lines are in the reciprocal axes of the conventional cell, and run from Γ up to the wave that doubles the primitive cell. A point with * is interpolated, which is least sure for the lowest branches, and can make a real mode imaginary. At ζ = 0 the longitudinal modes have their shift for that direction. On a superlattice under 10 Å across, a low mode with * can be off by half or more, as one was in our test of HfVGe. Only the lowest and the highest modes are listed, and … stands for the rest.", "Wavevectors q are in the reciprocal axes of the conventional cell.", "The remaining notes are on the crystal's structure and ground state.", "r²SCAN puts Cu's and Ag's filled d levels too high, so such a compound's gap is typically 0.8 to 1.5 eV too narrow, and can close."], "structure": {"cell": {"a": 10.349, "b": 8.317, "c": 3.874}, "sites": [["Ag", "4a", 0.0776, 0.0877, 0], ["B", "4a", 0.028, 0.3981, 0.4226], ["B", "4a", 0.1636, 0.7447, 0.1554], ["B", "4a", 0.1861, 0.4584, 0.9647], ["O", "4a", 0.035, 0.7448, 0.0617], ["O", "4a", 0.0727, 0.5072, 0.7214], ["O", "4a", 0.1324, 0.3518, 0.2137], ["O", "4a", 0.2058, 0.8882, 0.2849], ["O", "4a", 0.2352, 0.6095, 0.1166]], "relaxed_in": "r²SCAN", "starting_structure": "a calculated one from the Materials Project"}, "values": {"has_imaginary_modes": false, "highest_frequency_cm-1": 1489, "optical_frequencies_at_gamma_cm-1": [55, 72, 78, 78, 84, 89, 90, 93, 98, 99, 115, 139, 142, 157, 179, 197, 207, 220, 220, 229, 242, 246, 263, 264, 281, 281, 309, 325, 332, 338, 359, 366, 372, 392, 403, 413, 430, 445, 472, 501, 514, 539, 539, 557, 558, 575, 583, 585, 587, 600, 602, 618, 625, 632, 634, 644, 649, 650, 650, 657, 657, 671, 678, 732, 734, 736, 742, 759, 765, 770, 803, 816, 818, 834, 859, 884, 910, 910, 912, 958, 969, 976, 982, 992, 1056, 1056, 1103, 1104, 1109, 1131, 1152, 1159, 1174, 1212, 1216, 1232, 1233, 1301, 1335, 1352, 1368, 1371, 1394, 1471, 1489], "frequencies_at_zone_boundary_cm-1": {"q = (0, 1/2, 0)": [45, 45, 62, 62, 75, 75, 90, 90, 93, 93, 112, 112, 118, 118, 146, 146, 172, 172, 202, 202, 215, 215, 233, 233, 261, 261, 288, 288, 298, 298, 307, 307, 346, 346, 376, 376, 379, 379, 419, 419, 482, 482, 494, 494, 522, 522, 558, 558, 580, 580, 588, 588, 604, 604, 625, 625, 638, 638, 649, 649, 650, 650, 658, 658, 664, 664, 727, 727, 748, 748, 752, 752, 775, 775, 815, 815, 876, 876, 906, 906, 923, 923, 952, 952, 976, 976, 1056, 1056, 1090, 1090, 1112, 1112, 1144, 1144, 1182, 1182, 1194, 1194, 1246, 1246, 1317, 1317, 1341, 1341, 1447, 1447, 1483, 1483], "q = (1/2, 0, 0)": [46, 46, 60, 60, 70, 70, 83, 83, 86, 86, 101, 101, 111, 111, 139, 139, 169, 169, 203, 203, 217, 217, 227, 227, 251, 251, 286, 286, 293, 293, 316, 316, 347, 347, 377, 377, 406, 406, 426, 426, 455, 455, 495, 495, 537, 537, 557, 557, 580, 580, 596, 596, 602, 602, 625, 625, 638, 638, 643, 643, 651, 651, 668, 668, 676, 676, 734, 734, 738, 738, 760, 760, 796, 796, 806, 806, 860, 860, 895, 895, 906, 906, 970, 970, 988, 988, 1028, 1028, 1063, 1063, 1114, 1114, 1153, 1153, 1190, 1190, 1218, 1218, 1232, 1232, 1347, 1347, 1366, 1366, 1389, 1389, 1487, 1487], "q = (1/2, 1/2, 0)": [49, 49, 65, 65, 71, 71, 82, 82, 104, 104, 105, 105, 121, 121, 123, 123, 190, 190, 207, 207, 226, 226, 237, 237, 258, 258, 262, 262, 304, 304, 307, 307, 349, 349, 375, 375, 390, 390, 439, 439, 446, 446, 483, 483, 539, 539, 552, 552, 586, 586, 596, 596, 612, 612, 618, 618, 636, 636, 650, 650, 650, 650, 658, 658, 661, 661, 733, 733, 748, 748, 750, 750, 773, 773, 819, 819, 866, 866, 912, 912, 914, 914, 961, 961, 991, 991, 1039, 1039, 1067, 1067, 1099, 1099, 1167, 1167, 1182, 1182, 1212, 1212, 1233, 1233, 1329, 1329, 1334, 1334, 1446, 1446, 1481, 1481], "q = (0, 1/2, 1/2)": [52, 52, 62, 62, 84, 84, 90, 90, 96, 96, 103, 103, 145, 145, 156, 156, 191, 191, 214, 214, 226, 226, 257, 257, 266, 266, 286, 286, 319, 319, 350, 350, 361, 361, 406, 406, 411, 411, 422, 422, 456, 456, 470, 470, 488, 488, 515, 515, 558, 558, 569, 569, 597, 597, 621, 621, 642, 642, 645, 645, 668, 668, 687, 687, 704, 704, 724, 724, 744, 744, 750, 750, 814, 814, 833, 833, 852, 852, 880, 880, 925, 925, 976, 976, 986, 986, 1011, 1011, 1053, 1053, 1128, 1128, 1150, 1150, 1174, 1174, 1204, 1204, 1244, 1244, 1302, 1302, 1335, 1335, 1380, 1380, 1447, 1447], "q = (1/2, 1/2, 1/2)": [57, 57, 62, 62, 81, 81, 85, 85, 98, 98, 103, 103, 155, 155, 155, 155, 187, 187, 206, 206, 232, 232, 257, 257, 263, 263, 290, 290, 320, 320, 348, 348, 366, 366, 402, 402, 406, 406, 424, 424, 456, 456, 480, 480, 484, 484, 514, 514, 545, 545, 562, 562, 613, 613, 625, 625, 647, 647, 649, 649, 668, 668, 674, 674, 708, 708, 724, 724, 745, 745, 748, 748, 820, 820, 824, 824, 855, 855, 877, 877, 928, 928, 971, 971, 990, 990, 1006, 1006, 1085, 1085, 1090, 1090, 1156, 1156, 1172, 1172, 1224, 1224, 1227, 1227, 1309, 1309, 1332, 1332, 1380, 1380, 1447, 1447], "q = (0, 0, 1/2)": [58, 58, 61, 61, 84, 84, 87, 87, 101, 101, 106, 106, 160, 160, 175, 175, 200, 200, 200, 200, 237, 237, 246, 246, 274, 274, 292, 292, 331, 331, 344, 344, 363, 363, 371, 371, 410, 410, 417, 417, 459, 459, 463, 463, 491, 491, 519, 519, 567, 567, 579, 579, 584, 584, 629, 629, 642, 642, 642, 642, 672, 672, 672, 672, 711, 711, 715, 715, 744, 744, 747, 747, 816, 816, 832, 832, 866, 866, 882, 882, 945, 945, 951, 951, 1002, 1002, 1005, 1005, 1053, 1053, 1124, 1124, 1153, 1153, 1167, 1167, 1219, 1219, 1232, 1232, 1304, 1304, 1323, 1323, 1415, 1415, 1422, 1422], "q = (1/2, 0, 1/2)": [61, 61, 61, 61, 84, 84, 84, 84, 104, 104, 104, 104, 165, 165, 165, 165, 200, 200, 200, 200, 245, 245, 245, 245, 282, 282, 282, 282, 338, 338, 338, 338, 367, 367, 367, 367, 412, 412, 412, 412, 463, 463, 463, 463, 504, 504, 504, 504, 560, 560, 560, 560, 619, 619, 619, 619, 648, 648, 648, 648, 668, 668, 668, 668, 712, 712, 712, 712, 745, 745, 745, 745, 824, 824, 824, 824, 874, 874, 874, 874, 945, 945, 945, 945, 1004, 1004, 1004, 1004, 1086, 1086, 1086, 1086, 1165, 1165, 1165, 1165, 1223, 1223, 1223, 1223, 1315, 1315, 1315, 1315, 1418, 1418, 1418, 1418]}, "dispersion_cm-1": {"(ζ, 0, 0)": {"ζ = 0": [0, 0, 0, 55, 72, 78, 79, 84, 90, 93, 93, 98, 99, 129, 139, 142, 157, 179, "…", 1371, 1380, 1394, 1485, 1489], "ζ = 1/4*": [29, 33, 46, 55, 72, 74, 83, 84, 87, 91, 91, 101, 104, 126, 127, "…", 1368, 1384, 1393, 1485, 1488], "ζ = 1/2": [46, 46, 60, 60, 70, 70, 83, 83, 86, 86, 101, 101, 111, 111, 139, 139, 169, 169, 203, 203, 217, 217, 227, 227, 251, 251, 286, 286, 293, 293, "…", 1232, 1232, 1347, 1347, 1366, 1366, 1389, 1389, 1487, 1487]}, "(0, ζ, 0)": {"ζ = 0": [0, 0, 0, 55, 73, 78, 78, 84, 89, 90, 93, 98, 99, 115, 139, 147, 169, "…", 1371, 1373, 1471, 1472, 1489], "ζ = 1/4*": [31, 39, 54, 62, 73, 75, 84, 87, 89, 95, 95, 103, 112, 121, 138, "…", 1358, 1413, 1466, 1476, 1487], "ζ = 1/2": [45, 45, 62, 62, 75, 75, 91, 91, 93, 93, 112, 112, 118, 118, 146, 146, 172, 172, 202, 202, 215, 215, 233, 233, 261, 261, 288, 288, 298, 298, "…", 1246, 1246, 1317, 1317, 1341, 1341, 1447, 1447, 1483, 1483]}, "(0, 0, ζ)": {"ζ = 0": [0, 0, 0, 55, 72, 78, 84, 86, 89, 93, 97, 99, 101, 115, 139, 142, 157, "…", 1368, 1376, 1394, 1471, 1489], "ζ = 1/4*": [59, 61, 61, 68, 75, 78, 84, 86, 89, 100, 104, 106, 123, 143, 156, "…", 1347, 1386, 1398, 1452, 1464], "ζ = 1/2": [58, 58, 61, 61, 84, 84, 87, 87, 101, 101, 106, 106, 160, 160, 175, 175, 199, 199, 200, 200, 237, 237, 246, 246, 274, 274, 292, 292, 331, 331, "…", 1231, 1231, 1304, 1304, 1323, 1323, 1415, 1415, 1422, 1422]}}, "density_of_states": {"bin_width_cm-1": 100, "percent_of_modes": [9, 8, 10, 8, 7, 8, 12, 7, 6, 6, 4, 5, 4, 5, 3]}, "mean_frequency_cm-1": 630, "mean_frequency_by_element_cm-1": {"Ag": 89, "B": 865, "O": 597}, "debye_temperature_of_the_mean_frequency_K": 1209, "widest_gap_cm-1": 51, "branch_groups": [{"branches": 100, "range_cm-1": [0, 1248], "kinetic_energy_percent": {"O": 57, "B": 31, "Ag": 12}}, {"branches": 8, "range_cm-1": [1299, 1489], "kinetic_energy_percent": {"B": 68, "O": 32}}], "zero_point_energy_meV_per_atom": 117.2, "vibrational_free_energy_meV_per_atom": {"50 K": 117, "100 K": 116, "200 K": 109, "298 K": 99, "600 K": 39, "1000 K": -88}, "vibrational_entropy_J_per_K_mol_atoms": {"50 K": 1.2, "100 K": 3.6, "200 K": 8.4, "298 K": 13.0, "600 K": 24.7, "1000 K": 35.7}, "isochoric_heat_capacity_J_per_K_mol_atoms": {"50 K": 2.3, "100 K": 4.9, "200 K": 9.5, "298 K": 13.3, "600 K": 20.0, "1000 K": 22.8}, "isochoric_specific_heat_at_298_K_J_per_g_K": 0.545, "mean_on_site_force_constant_N_per_m": {"Ag": 63, "B": 558, "O": 440}, "rms_displacement_along_one_axis_at_298_K_Å": {"Ag": 0.108, "B": 0.069, "O": 0.076}, "rms_displacement_along_one_axis_at_0_K_Å": {"Ag": 0.044, "B": 0.05, "O": 0.052}, "rms_displacement_by_axis_at_298_K_Å": {"Ag": {"a": 0.109, "b": 0.089, "c": 0.124}, "B": {"a": 0.068, "b": 0.065, "c": 0.075}, "O": {"a": 0.071, "b": 0.069, "c": 0.086}}}, "ground_state": {"method": "r²SCAN", "program": "dft", "energy_above_hull_meV_per_atom": 7, "magnetic_order": "none"}, "notes_on_the_results": {"notes": ["The optical frequencies at Γ are without the shift of the longitudinal modes, which takes none above the highest.", "The zone's boundary is listed only where a wave doubles the cell. The softest mode there has 83% of its kinetic energy on Ag and 13% on O, and moves the atoms mostly along c. Ag moves furthest.", "The remaining notes are on the crystal's structure and ground state.", "The crystal lies 7 meV per atom above another structure of this formula, one built by analogy with a form of LiB₃O₅, in space group Pna2_1 too but 11% larger in volume."]}, "run_times": {"this_property": ["r²SCAN single point (36 atoms, 48 k-points): 46 s on 4 vCPUs (AMD EPYC).", "r²SCAN single point, 245 runs: from 12 s (36 atoms, 48 k-points) to 56 s (72 atoms, 24 k-points) on 16 vCPUs, summing to 1.7 h.", "r²SCAN DFPT permittivity and Born charges with their ground state (36 atoms, 60 k-points, further k-points of its own for the field's response): 48 s on 16 vCPUs (AMD EPYC).", "phonopy, phonon spectrum and thermal properties from given force constants (36 atoms): 10 s on 4 vCPUs (AMD EPYC).", "phonopy, phonon density of states from given force constants (36 atoms): 5 s on 4 vCPUs (AMD EPYC).", "phonopy, phonon dispersion from given force constants (36 atoms): 4 s on 4 vCPUs (AMD EPYC).", "Together these used 28 vCPU-hours."]}}